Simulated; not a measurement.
{"formula": "BaLaAlS4", "space_group": "P2_1/m", "property": "infrared spectrum", "method": {"name": "r²SCAN+rVV10, from the harmonic vibrations at Γ and the Born charges, with the response to a field in r²SCAN", "program": "dft", "known_error": "In our tests of r²SCAN on 200 measured infrared and Raman lines of 41 crystals, half of the frequencies were within 1.6% and nine in ten within 7%, soft ones worst, but no intensity was compared with a measurement."}, "notes": ["By symmetry, the optical modes are 13Ag + 8Bg, seen in Raman spectra alone; and 7Au + 11Bu, seen in infrared spectra alone.", "Only a few kinds of bond are examined in naming a mode's motion, so it may also stretch others.", "The lines are at their harmonic, transverse frequencies, and a negative one is imaginary. Stability away from Γ wasn't calculated. Intensities are areas, averaged over directions and for a mole of the formula as it's written. A relative one has the largest as 100, and is null where symmetry forbids the line. Brackets give the direction of the field that is absorbed. Only the main shares of the kinetic energy are given.", "The remaining notes are on the crystal's structure and ground state.", "The gap in r²SCAN+rVV10 is typically 20 to 30% too narrow, by our tests."], "caution": "Some of these results are doubtful; see the notes after them.", "values": {"infrared_active_lines": 18, "strongest_line_cm-1": null, "as_calculated_for_the_unstable_structure": {"strongest_line_cm-1": 469, "its_intensity_km_per_mol": 406, "total_intensity_km_per_mol": 2872, "highest_polar_longitudinal_frequency_cm-1": 513, "lines": [{"frequency_cm-1": -53, "symmetry": "Au (∥ b)", "relative_intensity": 39, "raman_active": false, "kinetic_energy": "S 77%, La 22%"}, {"frequency_cm-1": 53, "symmetry": "Bg", "relative_intensity": null, "raman_active": true, "kinetic_energy": "La 51%, Ba 29%, S 20%"}, {"frequency_cm-1": 65, "symmetry": "Au (∥ b)", "relative_intensity": 7, "raman_active": false, "kinetic_energy": "Ba 65%, La 25%"}, {"frequency_cm-1": 68, "symmetry": "Ag", "relative_intensity": null, "raman_active": true, "kinetic_energy": "Ba 82%"}, {"frequency_cm-1": 74, "symmetry": "Bu (⊥ b)", "relative_intensity": 4, "raman_active": false, "kinetic_energy": "Ba 64%, La 28%"}, {"frequency_cm-1": 79, "symmetry": "Bg", "relative_intensity": null, "raman_active": true, "kinetic_energy": "Ba 68%, La 22%"}, {"frequency_cm-1": 84, "symmetry": "Ag", "relative_intensity": null, "raman_active": true, "kinetic_energy": "Ba 61%, La 34%"}, {"frequency_cm-1": 95, "symmetry": "Ag", "relative_intensity": null, "raman_active": true, "kinetic_energy": "La 62%, S 22%"}, {"frequency_cm-1": 106, "symmetry": "Ag", "relative_intensity": null, "raman_active": true, "kinetic_energy": "La 49%, Ba 37%"}, {"frequency_cm-1": 112, "symmetry": "Bg", "relative_intensity": null, "raman_active": true, "kinetic_energy": "S 83%", "motion": "shifts AlS₄ groups"}, {"frequency_cm-1": 120, "symmetry": "Au (∥ b)", "relative_intensity": 5, "raman_active": false, "kinetic_energy": "S 90%", "motion": "turns AlS₄ groups"}, {"frequency_cm-1": 120, "symmetry": "Bg", "relative_intensity": null, "raman_active": true, "kinetic_energy": "S 72%"}, {"frequency_cm-1": 126, "symmetry": "Bu (⊥ b)", "relative_intensity": 36, "raman_active": false, "kinetic_energy": "Ba 65%, La 17%, S 17%"}, {"frequency_cm-1": 158, "symmetry": "Bu (⊥ b)", "relative_intensity": 86, "raman_active": false, "kinetic_energy": "S 46%, La 35%", "motion": "stretches La–S"}, {"frequency_cm-1": 159, "symmetry": "Au (∥ b)", "relative_intensity": 14, "raman_active": false, "kinetic_energy": "S 69%, Al 18%", "motion": "stretches La–S"}, {"frequency_cm-1": 160, "symmetry": "Ag", "relative_intensity": null, "raman_active": true, "kinetic_energy": "S 62%, Al 26%", "motion": "shifts AlS₄ groups"}, {"frequency_cm-1": 163, "symmetry": "Bg", "relative_intensity": null, "raman_active": true, "kinetic_energy": "S 93%", "motion": "turns AlS₄ groups"}, {"frequency_cm-1": 163, "symmetry": "Bu (⊥ b)", "relative_intensity": 88, "raman_active": false, "kinetic_energy": "La 44%, S 40%, Al 16%", "motion": "stretches La–S"}, {"frequency_cm-1": 165, "symmetry": "Ag", "relative_intensity": null, "raman_active": true, "kinetic_energy": "S 73%, La 22%", "motion": "stretches La–S"}, {"frequency_cm-1": 177, "symmetry": "Bu (⊥ b)", "relative_intensity": 7, "raman_active": false, "kinetic_energy": "S 99%", "motion": "turns AlS₄ groups"}, {"frequency_cm-1": 178, "symmetry": "Au (∥ b)", "relative_intensity": 4, "raman_active": false, "kinetic_energy": "S 98%", "motion": "bends AlS₄ groups"}, {"frequency_cm-1": 180, "symmetry": "Ag", "relative_intensity": null, "raman_active": true, "kinetic_energy": "S 74%", "motion": "stretches La–S"}, {"frequency_cm-1": 193, "symmetry": "Au (∥ b)", "relative_intensity": 61, "raman_active": false, "kinetic_energy": "S 89%", "motion": "bends AlS₄ groups"}, {"frequency_cm-1": 198, "symmetry": "Bg", "relative_intensity": null, "raman_active": true, "kinetic_energy": "S 97%", "motion": "bends AlS₄ groups"}, {"frequency_cm-1": 204, "symmetry": "Bg", "relative_intensity": null, "raman_active": true, "kinetic_energy": "S 87%", "motion": "bends AlS₄ groups"}, {"frequency_cm-1": 214, "symmetry": "Ag", "relative_intensity": null, "raman_active": true, "kinetic_energy": "S 95%", "motion": "bends AlS₄ groups"}, {"frequency_cm-1": 234, "symmetry": "Bu (⊥ b)", "relative_intensity": 22, "raman_active": false, "kinetic_energy": "S 90%", "motion": "bends AlS₄ groups"}, {"frequency_cm-1": 247, "symmetry": "Bu (⊥ b)", "relative_intensity": 28, "raman_active": false, "kinetic_energy": "S 81%", "motion": "bends AlS₄ groups"}, {"frequency_cm-1": 259, "symmetry": "Ag", "relative_intensity": null, "raman_active": true, "kinetic_energy": "S 91%", "motion": "bends AlS₄ groups"}, {"frequency_cm-1": 279, "symmetry": "Ag", "relative_intensity": null, "raman_active": true, "kinetic_energy": "S 88%", "motion": "bends AlS₄ groups"}, {"frequency_cm-1": 287, "symmetry": "Bu (⊥ b)", "relative_intensity": 24, "raman_active": false, "kinetic_energy": "S 89%", "motion": "bends AlS₄ groups"}, {"frequency_cm-1": 371, "symmetry": "Ag", "relative_intensity": null, "raman_active": true, "kinetic_energy": "S 100%", "motion": "stretches Al–S symmetrically"}, {"frequency_cm-1": 372, "symmetry": "Bu (⊥ b)", "relative_intensity": 11, "raman_active": false, "kinetic_energy": "S 99%", "motion": "stretches Al–S symmetrically"}, {"frequency_cm-1": 441, "symmetry": "Au (∥ b)", "relative_intensity": 79, "raman_active": false, "kinetic_energy": "Al 61%, S 39%", "motion": "stretches Al–S antisymmetrically"}, {"frequency_cm-1": 443, "symmetry": "Bg", "relative_intensity": null, "raman_active": true, "kinetic_energy": "Al 61%, S 39%", "motion": "stretches Al–S antisymmetrically"}, {"frequency_cm-1": 465, "symmetry": "Ag", "relative_intensity": null, "raman_active": true, "kinetic_energy": "Al 61%, S 38%", "motion": "stretches Al–S antisymmetrically"}, {"frequency_cm-1": 469, "symmetry": "Bu (⊥ b)", "relative_intensity": 100, "raman_active": false, "kinetic_energy": "Al 62%, S 37%", "motion": "stretches Al–S antisymmetrically"}, {"frequency_cm-1": 487, "symmetry": "Ag", "relative_intensity": null, "raman_active": true, "kinetic_energy": "Al 65%, S 34%", "motion": "stretches Al–S antisymmetrically"}, {"frequency_cm-1": 487, "symmetry": "Bu (⊥ b)", "relative_intensity": 93, "raman_active": false, "kinetic_energy": "Al 63%, S 36%", "motion": "stretches Al–S antisymmetrically"}]}}, "structure": {"cell": {"a": 6.647, "b": 6.658, "c": 8.527, "beta": 108.08}, "sites": [["Ba", "2e", 0.2322, 0.25, 0.4328], ["La", "2e", 0.2743, 0.25, 0.9473], ["Al", "2e", 0.7232, 0.25, 0.8118], ["S", "2e", 0.9183, 0.25, 0.6417], ["S", "2e", 0.918, 0.25, 0.0764], ["S", "4f", 0.5046, 0.0058, 0.2352]], "relaxed_in": "r²SCAN+rVV10", "starting_structure": "a calculated one from the Alexandria database"}, "ground_state": {"method": "r²SCAN+rVV10", "program": "dft", "energy_above_hull_meV_per_atom": 1, "magnetic_order": "none"}, "notes_on_the_results": {"notes": ["The second strongest line, at 487 cm⁻¹, is 93% as strong as the strongest, so a small error could make them change places. No line or strength counts as a value, since the structure is unstable.", "The Born charges, as means over directions and each element's atoms, are 2.91 for Ba, 3.80 for La, 2.18 for Al and −2.22 for S. A line's dipole needn't follow from the mean Born charges, since their principal values run from 2.49 to 3.71 for Ba and from −2.83 to −1.67 for S.", "An imaginary frequency means that in r²SCAN+rVV10 the crystal would distort along that vibration. Moving the atoms along the vibration at 53i cm⁻¹ would lower the space group to P2_1."]}, "run_times": {"this_property": ["r²SCAN+rVV10 finite-difference Γ-point phonons with their ground state (14 atoms, 48 k-points): 93 s on 16 vCPUs (AMD EPYC).", "r²SCAN DFPT permittivity and Born charges with their ground state (14 atoms, 48 k-points, further k-points of its own for the field's response): 19 s on 16 vCPUs (AMD EPYC).", "Together these used 30 vCPU-minutes."]}}